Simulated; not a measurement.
{"formula": "TiMoCo6", "space_group": "Pmm2", "property": "orbital make-up of the electronic states", "method": {"name": "r²SCAN, with Löwdin's projections of the states", "program": "our DFT code", "known_error": "In our tests on 61 crystals, our DFT code and VASP agreed within 0.05 eV on a centre and 1 point on a share nine times in ten, but another choice of orbitals often changes a share by 10 to 60% of itself, and typically moves a centre by 0.1 eV, or by 0.3 for an early metal's d and 0.7 for a metal's p."}, "notes": ["Our DFT code projects the states on free atoms' orbitals, made orthogonal by Löwdin's method, and our own script averages over energy, so counts and shares are approximate.", "A shell's centre is the mean energy of the middle 80% of its filled states, over all its element's atoms, and its marks are the means around their 10% and 90% points. Its count includes its share of the bonds, so a formally empty shell has one too.", "Energies are from the Fermi level, and states are counted down to −12 eV, or −17 for Ti 3d and Mo 4d. A shell may have gaps between its marks, so its centre is a mean and needn't be a level. Weight in a distant band can pull a mark far out, and the centre too.", "Densities of states are of both spins, and are converged to about 5%, except beside narrow peaks and in dips. Those at the Fermi level are averaged over about 0.1 eV, so beside a steep edge they take in its tail.", "The rest of the states lies in shells that aren't named, such as most elements' outer s, or in no orbital, as between the atoms. Most metals' empty p shells aren't projected on, so their neighbours' counts and shares take in part of that weight.", "The remaining notes are on the crystal's structure and ground state.", "r²SCAN puts the magnetic metals Cr, Fe and Co too low in energy beside many of their compounds, so one that has been made can seem unstable, most of all where that element is among its competing phases.", "r²SCAN can give a metal moments that are too large, or that the real one lacks, and can choose the wrong order."], "values": {"filled_shells": {"Ti 3d": {"electrons_per_atom": 3.0, "centre_eV": -2.29, "lower_mark_eV": -4.7, "upper_mark_eV": -0.5}, "Mo 4d": {"electrons_per_atom": 5.5, "centre_eV": -3.06, "lower_mark_eV": -5.1, "upper_mark_eV": -0.8}, "Co 3d": {"electrons_per_atom": 7.8, "centre_eV": -2.56, "lower_mark_eV": -4.5, "upper_mark_eV": -0.8}}, "states_at_the_fermi_level_per_eV_per_atom": 0.8, "mean_states_per_eV_per_atom_in_ranges_from_the_fermi_level": {"−1.5 to 0 eV": 1.22, "−0.3 to 0 eV": 0.76, "0 to 0.3 eV": 0.61, "0 to 1.5 eV": 0.93}, "shares_at_the_fermi_level_percent": {"Co 3d": 64, "Mo 4d": 11, "Ti 3d": 10, "the rest": 16}, "states_at_the_fermi_level_per_eV_per_atom_of_its_element": {"Ti 3d": 0.63, "Mo 4d": 0.7, "Co 3d": 0.68}}, "structure": {"cell": {"a": 4.141, "b": 4.978, "c": 4.611}, "sites": [["Ti", "1a", 0, 0, 0], ["Mo", "1d", 0.5, 0.5, 0.2426], ["Co", "1b", 0, 0.5, 0.9368], ["Co", "1c", 0.5, 0, 0.3056], ["Co", "2g", 0, 0.2599, 0.473], ["Co", "2h", 0.5, 0.2395, 0.7679]], "relaxed_in": "r²SCAN", "starting_structure": "a calculated one, made by putting other elements into a structure from the Materials Project or the Crystallography Open Database and relaxing it with the learned potential PET-OMat"}, "ground_state": {"method": "r²SCAN", "program": "our DFT code", "energy_above_hull_meV_per_atom": 95, "magnetic_order": "antiferromagnetic"}, "notes_on_the_results": {"notes": ["Within 1.5 eV of the Fermi level the density of states, per eV and atom and averaged over about 0.1 eV, is highest (1.68) at −1.30 eV. Within 1.5 eV of the Fermi level it is lowest (0.51) at +0.20 eV."]}, "run_times": {"this_property": ["Our DFT code, r²SCAN single point with density of states (16 atoms, 252 k-points, 1,456-point k-mesh for the density of states, spin-polarised): 2.1 min on 16 vCPUs (AMD EPYC)."]}}